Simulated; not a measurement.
{"series": "Exchange of hydroxide, oxide or water for H₄SiO₄, to give Sb(III) with n × silicate, at a net charge of 0", "what_changes": "the number of ligands, n", "about": "These values are gathered from the members' own records, and the series may have further members that aren't given here. A pair of members is compared in the methods that have both. The methods disagree on it if two put it in opposite orders, each by more than any stated margin, and it's otherwise too close to tell if one is within that margin. Signs are counted likewise. A percentage is null where the mean size is within the margin. Agreement between methods doesn't show that they're right.", "quantities": [{"quantity": "log₁₀ K of exchange, with 12 outer waters", "methods_and_checks": ["Single points in def2-TZVPD and SMD water, with any CCSD(T) in a local approximation (DLPNO) and near its basis limit, on B3LYP-D4's structures and vibrations of the lowest forms that a learned potential proposed, at 25 °C. Any CCSD(T) has ωB97M-V's outer waters. All methods share their arrangements, which scatter by about 6 kJ/mol a solute, so small differences between members may be chance. We found too few measured constants of this sort to check it. As a rough guide, this is the check of our binding constants. Against 553 binding constants that were measured, or follow from measured constants, ωB97M-V's values with 12 outer waters were 2.5 powers of ten off on average (50% of their mean size), with a mean error of +1.8."], "members": [{"member": "n = 1", "note": "[Sb(OH)₃] + H₄SiO₄ ⇌ [Sb(H₃SiO₄)(OH)₂] + H₂O.", "ωB97M-V": 1.7, "PBE0-D3(BJ)": 0.9, "r²SCAN-D4": 0.0, "CCSD(T)": 1.4}, {"member": "n = 2", "note": "[Sb(H₃SiO₄)(OH)₂] + H₄SiO₄ ⇌ [Sb(H₃SiO₄)₂(OH)(H₂O)].", "ωB97M-V": 1.0, "PBE0-D3(BJ)": -0.9, "r²SCAN-D4": -0.9, "CCSD(T)": -0.4}], "agreement": {"margin": 0.5, "all methods": {"on_each_member's_sign": {"agree": 0, "disagree": 1, "too_close_to_tell": 1}, "on_each_pair's_order": {"agree": 1, "disagree": 0}}, "PBE0-D3(BJ) against ωB97M-V": {"on_each_member's_sign": {"agree": 1, "disagree": 1}, "on_each_pair's_order": {"agree": 1, "disagree": 0}, "mean_difference": -1.35, "mean_absolute_difference_as_percent_of_the_mean_size": 100.0, "mean_absolute_difference_in_changes_between_members_as_percent_of_their_mean_size": 157.1}, "r²SCAN-D4 against ωB97M-V": {"on_each_member's_sign": {"agree": 0, "disagree": 1, "too_close_to_tell": 1}, "on_each_pair's_order": {"agree": 1, "disagree": 0}, "mean_difference": -1.8, "mean_absolute_difference_as_percent_of_the_mean_size": 133.3, "mean_absolute_difference_in_changes_between_members_as_percent_of_their_mean_size": 28.6}, "CCSD(T) against ωB97M-V": {"on_each_member's_sign": {"agree": 1, "disagree": 0, "too_close_to_tell": 1}, "on_each_pair's_order": {"agree": 1, "disagree": 0}, "mean_difference": -0.85, "mean_absolute_difference_as_percent_of_the_mean_size": 63.0, "mean_absolute_difference_in_changes_between_members_as_percent_of_their_mean_size": 157.1}}}, {"quantity": "log₁₀ K of exchange, with no outer waters", "methods_and_checks": ["Single points in def2-TZVPD and SMD water, with any CCSD(T) in a local approximation (DLPNO) and near its basis limit, on B3LYP-D4's structures and vibrations of the lowest forms that a learned potential proposed, at 25 °C. Each species' form was chosen by ωB97M-V, allowing for outer waters, and so needn't be its lowest without them, or in another method. We found too few measured constants of this sort to check it. As a rough guide, this is the check of our binding constants. Against 553 binding constants that were measured, or follow from measured constants, ωB97M-V's values with no outer waters were 9.3 powers of ten off on average (185% of their mean size), with a mean error of +9.3."], "members": [{"member": "n = 1", "note": "[Sb(OH)₃] + H₄SiO₄ ⇌ [Sb(H₃SiO₄)(OH)₂] + H₂O.", "ωB97M-V": 0.4, "PBE0-D3(BJ)": 0.4, "r²SCAN-D4": 0.1, "LC-ωPBE-D3(BJ)": 0.5, "CCSD(T)": 0.1}, {"member": "n = 2", "note": "[Sb(H₃SiO₄)(OH)₂] + H₄SiO₄ ⇌ [Sb(H₃SiO₄)₂(OH)(H₂O)].", "ωB97M-V": -0.6, "PBE0-D3(BJ)": -0.4, "r²SCAN-D4": -0.3, "LC-ωPBE-D3(BJ)": -0.3, "CCSD(T)": -2.0}], "agreement": {"margin": 0.5, "all methods": {"on_each_member's_sign": {"agree": 0, "disagree": 0, "too_close_to_tell": 2}, "on_each_pair's_order": {"agree": 0, "disagree": 0, "too_close_to_tell": 1}}, "PBE0-D3(BJ) against ωB97M-V": {"on_each_member's_sign": {"agree": 0, "disagree": 0, "too_close_to_tell": 2}, "on_each_pair's_order": {"agree": 1, "disagree": 0}, "mean_difference": 0.1, "mean_absolute_difference_as_percent_of_the_mean_size": null, "mean_absolute_difference_in_changes_between_members_as_percent_of_their_mean_size": 20.0}, "r²SCAN-D4 against ωB97M-V": {"on_each_member's_sign": {"agree": 0, "disagree": 0, "too_close_to_tell": 2}, "on_each_pair's_order": {"agree": 0, "disagree": 0, "too_close_to_tell": 1}, "mean_difference": 0.0, "mean_absolute_difference_as_percent_of_the_mean_size": null, "mean_absolute_difference_in_changes_between_members_as_percent_of_their_mean_size": 60.0}, "LC-ωPBE-D3(BJ) against ωB97M-V": {"on_each_member's_sign": {"agree": 0, "disagree": 0, "too_close_to_tell": 2}, "on_each_pair's_order": {"agree": 1, "disagree": 0}, "mean_difference": 0.2, "mean_absolute_difference_as_percent_of_the_mean_size": null, "mean_absolute_difference_in_changes_between_members_as_percent_of_their_mean_size": 20.0}, "CCSD(T) against ωB97M-V": {"on_each_member's_sign": {"agree": 1, "disagree": 0, "too_close_to_tell": 1}, "on_each_pair's_order": {"agree": 1, "disagree": 0}, "mean_difference": -0.85, "mean_absolute_difference_as_percent_of_the_mean_size": null, "mean_absolute_difference_in_changes_between_members_as_percent_of_their_mean_size": 110.0}}}, {"quantity": "the product's shortest bond from the centre to that ligand, in Å", "methods_and_checks": ["B3LYP-D4 in C-PCM water, with no outer waters. Each species' form was chosen by ωB97M-V, allowing for outer waters, and so needn't be its lowest without them, or in another method."], "members": [{"member": "n = 1", "note": "In [Sb(H₃SiO₄)(OH)₂].", "B3LYP-D4": 2.02}, {"member": "n = 2", "note": "In [Sb(H₃SiO₄)₂(OH)(H₂O)].", "B3LYP-D4": 2.02}]}]}